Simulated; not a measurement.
{"material": "amorphous P₀.₉Ta₀.₁O₂.₅ on GaN", "family": "amorphous insulators on GaN and silicon carbide", "design": {"channel": "GaN", "host": "P", "guest": "Ta", "share": 0.1, "nitrogen": 0}, "what": "one periodic stack of amorphous P₀.₉Ta₀.₁O₂.₅ and GaN(0001), with two interfaces", "formula": "Ga120Ta3H18N120O89P29", "method": "Quenched from the melt with the learned potential PET-MAD, and partly relaxed in r²SCAN with the channel's inner planes held. The barriers use this stack's line-up, HSE06 edges for the channel, and dielectric-dependent PBE0 edges for the vibrating glass. The channel is two mirrored halves, whose backs are capped with hydrogen and face each other across a gap.", "check_against_measurements": {"summary": "Barriers for holes were compared with 18 photoemission values from three groups, mostly of simple oxides on GaN. A change of insulator within one group's values was 0.63 eV off, against 1.03 eV for predicting no change, but among the metal oxides alone it was hardly better than predicting no change. Barriers for electrons failed the same check (1.6 eV off, no better than no change), and oxynitrides, the interface's own dipole and the other properties are unchecked.", "properties": {"barrier for holes": {"bar": "missed, with an error in a change of 0.63 eV, where 0.5 was allowed and predicting no change gives 1.03", "least_change_taken_as_resolved": "0.65 eV"}}, "failed": {"barrier for electrons": "an error in a change of 1.63 eV, against a bar of 0.50 and 1.60 for predicting no change"}}, "known_limit": "Against 12 measured cases on GaN and SiC, ten of this method's conduction edges were within about 0.8 eV, as often high as low. MgO's was about 3 eV too low, and that of an oxide of Al and Ti 1.5 eV too high. So a change in the barrier for electrons between insulators was no better than predicting none.", "caveats": ["By our own rule, a cell is partly crystallised if its cations' strongest Bragg peak is over half a perfect crystal's. Glassy ones have 0.15 to 0.4 of it, and some lie between.", "The hybrid's gaps of these glasses can miss those of real films by about 2 eV either way. Silica's is 9.9 eV against a measured 8.9 (Afanas'ev and Stesmans, 2000), and MgO's barriers on GaN are 2.3 eV for holes and 0.1 for electrons, against a measured 1.2 and 2.8 (Supardan and colleagues, 2019)."], "quench_ps": 13.8, "partly_crystallised": false, "strongest_bragg_peak_of_the_cations": 0.299, "barriers_ev": {"electrons": null, "holes": null}, "r2scan_gap_at_one_k_point_ev": 0.101, "largest_force_left_ev_angstrom": 0.112, "structure_from_learned_potential": {"lattice_angstrom": [[9.567, 5.524, 0.0], [-9.567, 5.524, 0.0], [0.0, 0.0, 52.684]], "sites_fractional": [["Ga", 0.0042, 0.5005, 0.533], ["Ga", 0.1685, 0.8306, 0.5326], ["Ga", 0.0052, 0.0007, 0.5323], ["Ga", 0.169, 0.3298, 0.5337], ["Ga", 0.3352, 0.6657, 0.5291], ["Ga", 0.3366, 0.1691, 0.5305], ["Ga", 0.5091, 0.5019, 0.5335], ["Ga", 0.6674, 0.8337, 0.5325], ["Ga", 0.5026, 0.9984, 0.5321], ["Ga", 0.6648, 0.3282, 0.5332], ["Ga", 0.8339, 0.6699, 0.533], ["Ga", 0.8357, 0.1677, 0.5319], ["N", 0.1662, 0.6652, 0.5188], ["N", 0.3352, 0.9987, 0.5212], ["N", 0.1678, 0.1669, 0.519], ["N", 0.3372, 0.4962, 0.5216], ["N", 0.5024, 0.8329, 0.5193], ["N", 0.5038, 0.3348, 0.5199], ["N", 0.6685, 0.6701, 0.5198], ["N", 0.8366, 0.9999, 0.5213], ["N", 0.668, 0.1644, 0.5199], ["N", 0.8341, 0.499, 0.5225], ["N", 0.0033, 0.833, 0.5209], ["N", 0.0048, 0.3348, 0.5211], ["Ga", 0.1659, 0.6664, 0.4826], ["Ga", 0.3335, 0.9994, 0.4834], ["Ga", 0.1664, 0.1669, 0.4828], ["Ga", 0.334, 0.4982, 0.4837], ["Ga", 0.501, 0.8338, 0.4827], ["Ga", 0.5009, 0.3341, 0.4832], ["Ga", 0.6665, 0.6671, 0.4832], ["Ga", 0.8338, 0.9998, 0.4836], ["Ga", 0.6667, 0.1665, 0.4832], ["Ga", 0.8333, 0.4998, 0.4841], ["Ga", 0.0004, 0.8332, 0.4835], ["Ga", 0.0013, 0.3339, 0.4836], ["N", 0.0, 0.5, 0.4711], ["N", 0.1667, 0.8333, 0.4711], ["N", 0.0, 0.0, 0.4711], ["N", 0.1667, 0.3333, 0.4711], ["N", 0.3333, 0.6667, 0.4711], ["N", 0.3333, 0.1667, 0.4711], ["N", 0.5, 0.5, 0.4711], ["N", 0.6667, 0.8333, 0.4711], ["N", 0.5, 0.0, 0.4711], ["N", 0.6667, 0.3333, 0.4711], ["N", 0.8333, 0.6667, 0.4711], ["N", 0.8333, 0.1667, 0.4711], ["Ga", 0.0, 0.5, 0.434], ["Ga", 0.1667, 0.8333, 0.434], ["Ga", 0.0, 0.0, 0.434], ["Ga", 0.1667, 0.3333, 0.434], ["Ga", 0.3333, 0.6667, 0.434], ["Ga", 0.3333, 0.1667, 0.434], ["Ga", 0.5, 0.5, 0.434], ["Ga", 0.6667, 0.8333, 0.434], ["Ga", 0.5, 0.0, 0.434], ["Ga", 0.6667, 0.3333, 0.434], ["Ga", 0.8333, 0.6667, 0.434], ["Ga", 0.8333, 0.1667, 0.434], ["N", 0.1667, 0.6667, 0.4218], ["N", 0.3333, 1.0, 0.4218], ["N", 0.1667, 0.1667, 0.4218], ["N", 0.3333, 0.5, 0.4218], ["N", 0.5, 0.8333, 0.4218], ["N", 0.5, 0.3333, 0.4218], ["N", 0.6667, 0.6667, 0.4218], ["N", 0.8333, 1.0, 0.4218], ["N", 0.6667, 0.1667, 0.4218], ["N", 0.8333, 0.5, 0.4218], ["N", 0.0, 0.8333, 0.4218], ["N", 1.0, 0.3333, 0.4218], ["Ga", 0.1667, 0.6667, 0.3847], ["Ga", 0.3333, 1.0, 0.3847], ["Ga", 0.1667, 0.1667, 0.3847], ["Ga", 0.3333, 0.5, 0.3847], ["Ga", 0.5, 0.8333, 0.3847], ["Ga", 0.5, 0.3333, 0.3847], ["Ga", 0.6667, 0.6667, 0.3847], ["Ga", 0.8333, 1.0, 0.3847], ["Ga", 0.6667, 0.1667, 0.3847], ["Ga", 0.8333, 0.5, 0.3847], ["Ga", 0.0, 0.8333, 0.3847], ["Ga", 1.0, 0.3333, 0.3847], ["N", 0.0, 0.5, 0.3725], ["N", 0.1667, 0.8333, 0.3725], ["N", 0.0, 0.0, 0.3725], ["N", 0.1667, 0.3333, 0.3725], ["N", 0.3333, 0.6667, 0.3725], ["N", 0.3333, 0.1667, 0.3725], ["N", 0.5, 0.5, 0.3725], ["N", 0.6667, 0.8333, 0.3725], ["N", 0.5, 0.0, 0.3725], ["N", 0.6667, 0.3333, 0.3725], ["N", 0.8333, 0.6667, 0.3725], ["N", 0.8333, 0.1667, 0.3725], ["Ga", 0.0, 0.5, 0.3354], ["Ga", 0.1667, 0.8333, 0.3354], ["Ga", 0.0, 0.0, 0.3354], ["Ga", 0.1667, 0.3333, 0.3354], ["Ga", 0.3333, 0.6667, 0.3354], ["Ga", 0.3333, 0.1667, 0.3354], ["Ga", 0.5, 0.5, 0.3354], ["Ga", 0.6667, 0.8333, 0.3354], ["Ga", 0.5, 0.0, 0.3354], ["Ga", 0.6667, 0.3333, 0.3354], ["Ga", 0.8333, 0.6667, 0.3354], ["Ga", 0.8333, 0.1667, 0.3354], ["N", 0.1667, 0.6667, 0.3232], ["N", 0.3333, 1.0, 0.3232], ["N", 0.1667, 0.1667, 0.3232], ["N", 0.3333, 0.5, 0.3232], ["N", 0.5, 0.8333, 0.3232], ["N", 0.5, 0.3333, 0.3232], ["N", 0.6667, 0.6667, 0.3232], ["N", 0.8333, 1.0, 0.3232], ["N", 0.6667, 0.1667, 0.3232], ["N", 0.8333, 0.5, 0.3232], ["N", 0.0, 0.8333, 0.3232], ["N", 1.0, 0.3333, 0.3232], ["H", 0.3333, 1.0, 0.3039], ["H", 0.1667, 0.1667, 0.3039], ["H", 0.3333, 0.5, 0.3039], ["H", 0.5, 0.8333, 0.3039], ["H", 0.6667, 0.6667, 0.3039], ["H", 0.6667, 0.1667, 0.3039], ["H", 0.8333, 0.5, 0.3039], ["H", 0.0, 0.8333, 0.3039], ["H", 1.0, 0.3333, 0.3039], ["Ga", 0.9948, 0.4932, 0.9996], ["Ga", 0.1726, 0.835, 0.0008], ["Ga", 0.0032, 0.9988, 0.9994], ["Ga", 0.1654, 0.3288, 0.9993], ["Ga", 0.3336, 0.6659, 0.0058], ["Ga", 0.3353, 0.1604, 1.0], ["Ga", 0.5068, 0.5057, 0.9992], ["Ga", 0.6697, 0.8337, 0.0027], ["Ga", 0.5032, 0.0024, 0.0026], ["Ga", 0.6677, 0.3322, 0.0005], ["Ga", 0.8312, 0.6678, 0.9998], ["Ga", 0.8345, 0.1671, 0.0014], ["N", 0.163, 0.6611, 0.0115], ["N", 0.3351, 0.9986, 0.0144], ["N", 0.1701, 0.1652, 0.0115], ["N", 0.3342, 0.4975, 0.0109], ["N", 0.5003, 0.8325, 0.013], ["N", 0.4997, 0.3341, 0.0105], ["N", 0.6677, 0.6665, 0.0141], ["N", 0.8381, 0.002, 0.0122], ["N", 0.6685, 0.1673, 0.0137], ["N", 0.8337, 0.5025, 0.012], ["N", 0.0027, 0.8314, 0.0113], ["N", 0.0035, 0.3333, 0.0127], ["Ga", 0.1643, 0.6658, 0.0497], ["Ga", 0.3333, 0.0003, 0.0503], ["Ga", 0.1672, 0.166, 0.0489], ["Ga", 0.3335, 0.4977, 0.0494], ["Ga", 0.5012, 0.8346, 0.0505], ["Ga", 0.5, 0.3332, 0.0487], ["Ga", 0.6671, 0.666, 0.0501], ["Ga", 0.835, 0.0011, 0.0495], ["Ga", 0.6673, 0.1674, 0.0501], ["Ga", 0.8333, 0.5008, 0.0491], ["Ga", 0.9999, 0.833, 0.0489], ["Ga", 0.0008, 0.3336, 0.0494], ["N", 0.0, 0.5, 0.0614], ["N", 0.1667, 0.8333, 0.0614], ["N", 0.0, 0.0, 0.0614], ["N", 0.1667, 0.3333, 0.0614], ["N", 0.3333, 0.6667, 0.0614], ["N", 0.3333, 0.1667, 0.0614], ["N", 0.5, 0.5, 0.0614], ["N", 0.6667, 0.8333, 0.0614], ["N", 0.5, 0.0, 0.0614], ["N", 0.6667, 0.3333, 0.0614], ["N", 0.8333, 0.6667, 0.0614], ["N", 0.8333, 0.1667, 0.0614], ["Ga", 0.0, 0.5, 0.0986], ["Ga", 0.1667, 0.8333, 0.0986], ["Ga", 0.0, 0.0, 0.0986], ["Ga", 0.1667, 0.3333, 0.0986], ["Ga", 0.3333, 0.6667, 0.0986], ["Ga", 0.3333, 0.1667, 0.0986], ["Ga", 0.5, 0.5, 0.0986], ["Ga", 0.6667, 0.8333, 0.0986], ["Ga", 0.5, 0.0, 0.0986], ["Ga", 0.6667, 0.3333, 0.0986], ["Ga", 0.8333, 0.6667, 0.0986], ["Ga", 0.8333, 0.1667, 0.0986], ["N", 0.1667, 0.6667, 0.1107], ["N", 0.3333, 1.0, 0.1107], ["N", 0.1667, 0.1667, 0.1107], ["N", 0.3333, 0.5, 0.1107], ["N", 0.5, 0.8333, 0.1107], ["N", 0.5, 0.3333, 0.1107], ["N", 0.6667, 0.6667, 0.1107], ["N", 0.8333, 1.0, 0.1107], ["N", 0.6667, 0.1667, 0.1107], ["N", 0.8333, 0.5, 0.1107], ["N", 0.0, 0.8333, 0.1107], ["N", 1.0, 0.3333, 0.1107], ["Ga", 0.1667, 0.6667, 0.1479], ["Ga", 0.3333, 1.0, 0.1479], ["Ga", 0.1667, 0.1667, 0.1479], ["Ga", 0.3333, 0.5, 0.1479], ["Ga", 0.5, 0.8333, 0.1479], ["Ga", 0.5, 0.3333, 0.1479], ["Ga", 0.6667, 0.6667, 0.1479], ["Ga", 0.8333, 1.0, 0.1479], ["Ga", 0.6667, 0.1667, 0.1479], ["Ga", 0.8333, 0.5, 0.1479], ["Ga", 0.0, 0.8333, 0.1479], ["Ga", 1.0, 0.3333, 0.1479], ["N", 0.0, 0.5, 0.16], ["N", 0.1667, 0.8333, 0.16], ["N", 0.0, 0.0, 0.16], ["N", 0.1667, 0.3333, 0.16], ["N", 0.3333, 0.6667, 0.16], ["N", 0.3333, 0.1667, 0.16], ["N", 0.5, 0.5, 0.16], ["N", 0.6667, 0.8333, 0.16], ["N", 0.5, 0.0, 0.16], ["N", 0.6667, 0.3333, 0.16], ["N", 0.8333, 0.6667, 0.16], ["N", 0.8333, 0.1667, 0.16], ["Ga", 0.0, 0.5, 0.1972], ["Ga", 0.1667, 0.8333, 0.1972], ["Ga", 0.0, 0.0, 0.1972], ["Ga", 0.1667, 0.3333, 0.1972], ["Ga", 0.3333, 0.6667, 0.1972], ["Ga", 0.3333, 0.1667, 0.1972], ["Ga", 0.5, 0.5, 0.1972], ["Ga", 0.6667, 0.8333, 0.1972], ["Ga", 0.5, 0.0, 0.1972], ["Ga", 0.6667, 0.3333, 0.1972], ["Ga", 0.8333, 0.6667, 0.1972], ["Ga", 0.8333, 0.1667, 0.1972], ["N", 0.1667, 0.6667, 0.2093], ["N", 0.3333, 1.0, 0.2093], ["N", 0.1667, 0.1667, 0.2093], ["N", 0.3333, 0.5, 0.2093], ["N", 0.5, 0.8333, 0.2093], ["N", 0.5, 0.3333, 0.2093], ["N", 0.6667, 0.6667, 0.2093], ["N", 0.8333, 1.0, 0.2093], ["N", 0.6667, 0.1667, 0.2093], ["N", 0.8333, 0.5, 0.2093], ["N", 0.0, 0.8333, 0.2093], ["N", 1.0, 0.3333, 0.2093], ["H", 0.3333, 1.0, 0.2287], ["H", 0.1667, 0.1667, 0.2287], ["H", 0.3333, 0.5, 0.2287], ["H", 0.5, 0.8333, 0.2287], ["H", 0.6667, 0.6667, 0.2287], ["H", 0.6667, 0.1667, 0.2287], ["H", 0.8333, 0.5, 0.2287], ["H", 0.0, 0.8333, 0.2287], ["H", 1.0, 0.3333, 0.2287], ["O", 0.8675, 0.6014, 0.8616], ["P", 0.1838, 0.3044, 0.9369], ["O", 0.0548, 0.0477, 0.7828], ["O", 0.3134, 0.671, 0.5637], ["O", 0.5019, 0.9664, 0.5668], ["O", 0.6171, 0.3842, 0.781], ["O", 0.1656, 0.5029, 0.6908], ["O", 0.6724, 0.7221, 0.9279], ["O", 0.557, 0.7786, 0.8897], ["O", 0.5004, 0.5008, 0.7551], ["O", 0.3607, 0.5401, 0.605], ["O", 0.362, 0.9787, 0.9285], ["Ta", 0.892, 0.2309, 0.9019], ["P", 0.8223, 0.3208, 0.9562], ["O", 0.2344, 0.8482, 0.9678], ["O", 0.6339, 0.6815, 0.7214], ["O", 0.0098, 0.988, 0.9649], ["O", 0.7714, 0.5136, 0.9064], ["P", 0.1792, 0.1619, 0.5757], ["P", 0.49, 0.7712, 0.6604], ["O", 0.3946, 0.3792, 0.7956], ["P", 0.2442, 0.0356, 0.6154], ["O", 0.3269, 0.4806, 0.8308], ["Ta", 0.7475, 0.8597, 0.8988], ["O", 0.3277, 0.7731, 0.8933], ["O", 0.8144, 0.8745, 0.6782], ["P", 0.9525, 0.3533, 0.8556], ["P", 0.2525, 0.4453, 0.8575], ["P", 0.8272, 0.1902, 0.595], ["O", 0.9448, 0.2103, 0.6102], ["O", 0.9678, 0.0593, 0.8275], ["O", 0.0514, 0.2851, 0.9216], ["P", 0.1658, 0.9113, 0.6532], ["O", 0.6167, 0.6078, 0.7947], ["O", 0.6861, 0.0389, 0.6004], ["O", 0.1164, 0.4561, 0.8519], ["O", 0.271, 0.5183, 0.7855], ["O", 0.1692, 0.1542, 0.9319], ["O", 0.279, 0.0715, 0.6455], ["P", 0.1139, 0.1134, 0.8071], ["O", 0.6691, 0.8216, 0.9684], ["O", 0.8284, 0.6359, 0.8171], ["O", 0.7991, 0.686, 0.9655], ["O", 0.7549, 0.0415, 0.9034], ["P", 0.8782, 0.9173, 0.8388], ["O", 0.2264, 0.3186, 0.8704], ["O", 0.9203, 0.9782, 0.9214], ["O", 0.0549, 0.9222, 0.6706], ["O", 0.4509, 0.8176, 0.8498], ["O", 0.6165, 0.2667, 0.5659], ["P", 0.5656, 0.5324, 0.7267], ["P", 0.3083, 0.5444, 0.6972], ["O", 0.3395, 0.1119, 0.9662], ["P", 0.9492, 0.6928, 0.8378], ["O", 0.5607, 0.5161, 0.567], ["O", 0.6519, 0.8532, 0.5678], ["P", 0.9035, 0.7962, 0.6793], ["P", 0.3583, 0.6649, 0.6119], ["O", 0.5957, 0.7193, 0.6529], ["O", 0.1643, 0.7875, 0.5675], ["O", 0.0495, 0.0261, 0.5668], ["O", 0.2322, 0.9683, 0.879], ["P", 0.5828, 0.9187, 0.5831], ["O", 0.106, 0.8895, 0.6245], ["P", 0.6942, 0.6002, 0.5837], ["O", 0.6735, 0.6578, 0.6072], ["P", 0.2778, 0.4199, 0.8026], ["O", 0.0498, 0.5261, 0.5683], ["P", 0.6929, 0.6519, 0.8206], ["P", 0.1817, 0.6636, 0.575], ["O", 0.1417, 0.3022, 0.9651], ["P", 0.6695, 0.6937, 0.9561], ["O", 0.3382, 0.0127, 0.5998], ["O", 0.9194, 0.3955, 0.8828], ["O", 0.8395, 0.1913, 0.566], ["O", 0.8133, 0.3025, 0.9276], ["O", 0.7628, 0.82, 0.8193], ["O", 0.1914, 0.1382, 0.6054], ["O", 0.775, 0.2951, 0.6024], ["O", 0.8107, 0.9253, 0.8634], ["O", 0.0284, 0.6922, 0.898], ["O", 0.5429, 0.2826, 0.6118], ["O", 0.2196, 0.6722, 0.6045], ["P", 0.7614, 0.819, 0.6489], ["O", 0.7483, 0.4905, 0.5893], ["O", 0.1438, 0.2761, 0.8071], ["O", 0.8077, 0.9261, 0.6298], ["O", 0.6164, 0.5947, 0.8441], ["O", 0.4848, 0.8145, 0.6043], ["O", 0.3597, 0.4749, 0.7144], ["O", 0.9666, 0.8449, 0.8444], ["O", 0.8695, 0.3506, 0.8342], ["O", 0.0799, 0.7009, 0.8318], ["O", 0.5374, 0.5589, 0.9653], ["P", 0.8709, 0.6319, 0.8914], ["O", 0.0986, 0.904, 0.9289], ["O", 0.2145, 0.821, 0.6632], ["O", 0.3614, 0.6882, 0.642], ["O", 0.8446, 0.7587, 0.8917], ["O", 0.9573, 0.4552, 0.9651], ["O", 0.2177, 0.1044, 0.823], ["O", 0.8301, 0.7204, 0.6525], ["O", 0.5476, 0.9189, 0.6643], ["O", 0.9052, 0.7157, 0.7006], ["O", 0.4944, 0.0041, 0.9679], ["P", 0.6539, 0.326, 0.5932], ["O", 0.1655, 0.2896, 0.5691], ["Ta", 0.2122, 0.8564, 0.9027], ["P", 0.5373, 0.4549, 0.7806], ["P", 0.3574, 0.9882, 0.9569], ["O", 0.3454, 0.5799, 0.8738], ["O", 0.9366, 0.2117, 0.8668], ["O", 0.3157, 0.1805, 0.5648], ["O", 0.6942, 0.3269, 0.9661], ["P", 0.046, 0.9999, 0.9367], ["O", 0.8168, 0.7059, 0.5664], ["P", 0.4206, 0.7471, 0.8741], ["O", 0.8249, 0.1917, 0.9672], ["O", 0.5751, 0.4165, 0.7162], ["O", 0.4285, 0.6828, 0.6866], ["O", 0.3162, 0.4213, 0.9291]]}, "structure_after_r2scan": {"lattice_angstrom": [[9.567, 5.524, 0.0], [-9.567, 5.524, 0.0], [0.0, 0.0, 52.684]], "sites_fractional": [["Ga", 0.0019, 0.5005, 0.5328], ["Ga", 0.1668, 0.8309, 0.5319], ["Ga", 0.0027, 0.0006, 0.5324], ["Ga", 0.168, 0.3297, 0.5337], ["Ga", 0.3326, 0.6654, 0.5297], ["Ga", 0.3343, 0.1681, 0.5313], ["Ga", 0.5074, 0.5023, 0.5335], ["Ga", 0.6642, 0.834, 0.5331], ["Ga", 0.4997, 0.9984, 0.532], ["Ga", 0.6634, 0.3284, 0.533], ["Ga", 0.8314, 0.67, 0.5331], ["Ga", 0.834, 0.168, 0.5321], ["N", 0.1647, 0.6649, 0.5186], ["N", 0.3334, 0.9994, 0.5208], ["N", 0.1664, 0.1665, 0.519], ["N", 0.3357, 0.4968, 0.5216], ["N", 0.4995, 0.8324, 0.5194], ["N", 0.5011, 0.3341, 0.5201], ["N", 0.6665, 0.6712, 0.5198], ["N", 0.834, 0.9996, 0.5214], ["N", 0.6661, 0.1642, 0.5198], ["N", 0.8323, 0.4995, 0.5222], ["N", 0.001, 0.8332, 0.5208], ["N", 0.0038, 0.335, 0.521], ["Ga", 0.166, 0.6664, 0.4825], ["Ga", 0.3334, 0.9999, 0.4834], ["Ga", 0.1665, 0.1669, 0.4829], ["Ga", 0.3338, 0.4984, 0.4839], ["Ga", 0.5006, 0.8336, 0.4829], ["Ga", 0.5003, 0.3339, 0.4834], ["Ga", 0.6663, 0.6675, 0.4833], ["Ga", 0.8333, 0.9996, 0.4838], ["Ga", 0.6664, 0.1664, 0.4832], ["Ga", 0.8331, 0.5, 0.4841], ["Ga", 0.0, 0.8333, 0.4836], ["Ga", 0.0013, 0.334, 0.4837], ["N", 0.0, 0.5, 0.4711], ["N", 0.1667, 0.8333, 0.4711], ["N", 0.0, 0.0, 0.4711], ["N", 0.1667, 0.3333, 0.4711], ["N", 0.3333, 0.6667, 0.4711], ["N", 0.3333, 0.1667, 0.4711], ["N", 0.5, 0.5, 0.4711], ["N", 0.6667, 0.8333, 0.4711], ["N", 0.5, 0.0, 0.4711], ["N", 0.6667, 0.3333, 0.4711], ["N", 0.8333, 0.6667, 0.4711], ["N", 0.8333, 0.1667, 0.4711], ["Ga", 0.0, 0.5, 0.434], ["Ga", 0.1667, 0.8333, 0.434], ["Ga", 0.0, 0.0, 0.434], ["Ga", 0.1667, 0.3333, 0.434], ["Ga", 0.3333, 0.6667, 0.434], ["Ga", 0.3333, 0.1667, 0.434], ["Ga", 0.5, 0.5, 0.434], ["Ga", 0.6667, 0.8333, 0.434], ["Ga", 0.5, 0.0, 0.434], ["Ga", 0.6667, 0.3333, 0.434], ["Ga", 0.8333, 0.6667, 0.434], ["Ga", 0.8333, 0.1667, 0.434], ["N", 0.1667, 0.6667, 0.4218], ["N", 0.3333, 1.0, 0.4218], ["N", 0.1667, 0.1667, 0.4218], ["N", 0.3333, 0.5, 0.4218], ["N", 0.5, 0.8333, 0.4218], ["N", 0.5, 0.3333, 0.4218], ["N", 0.6667, 0.6667, 0.4218], ["N", 0.8333, 1.0, 0.4218], ["N", 0.6667, 0.1667, 0.4218], ["N", 0.8333, 0.5, 0.4218], ["N", 0.0, 0.8333, 0.4218], ["N", 1.0, 0.3333, 0.4218], ["Ga", 0.1667, 0.6667, 0.3847], ["Ga", 0.3333, 1.0, 0.3847], ["Ga", 0.1667, 0.1667, 0.3847], ["Ga", 0.3333, 0.5, 0.3847], ["Ga", 0.5, 0.8333, 0.3847], ["Ga", 0.5, 0.3333, 0.3847], ["Ga", 0.6667, 0.6667, 0.3847], ["Ga", 0.8333, 1.0, 0.3847], ["Ga", 0.6667, 0.1667, 0.3847], ["Ga", 0.8333, 0.5, 0.3847], ["Ga", 0.0, 0.8333, 0.3847], ["Ga", 1.0, 0.3333, 0.3847], ["N", 0.0, 0.5, 0.3725], ["N", 0.1667, 0.8333, 0.3725], ["N", 0.0, 0.0, 0.3725], ["N", 0.1667, 0.3333, 0.3725], ["N", 0.3333, 0.6667, 0.3725], ["N", 0.3333, 0.1667, 0.3725], ["N", 0.5, 0.5, 0.3725], ["N", 0.6667, 0.8333, 0.3725], ["N", 0.5, 0.0, 0.3725], ["N", 0.6667, 0.3333, 0.3725], ["N", 0.8333, 0.6667, 0.3725], ["N", 0.8333, 0.1667, 0.3725], ["Ga", 0.0, 0.5, 0.3354], ["Ga", 0.1667, 0.8333, 0.3354], ["Ga", 0.0, 0.0, 0.3354], ["Ga", 0.1667, 0.3333, 0.3354], ["Ga", 0.3333, 0.6667, 0.3354], ["Ga", 0.3333, 0.1667, 0.3354], ["Ga", 0.5, 0.5, 0.3354], ["Ga", 0.6667, 0.8333, 0.3354], ["Ga", 0.5, 0.0, 0.3354], ["Ga", 0.6667, 0.3333, 0.3354], ["Ga", 0.8333, 0.6667, 0.3354], ["Ga", 0.8333, 0.1667, 0.3354], ["N", 0.1667, 0.6667, 0.3232], ["N", 0.3333, 1.0, 0.3232], ["N", 0.1667, 0.1667, 0.3232], ["N", 0.3333, 0.5, 0.3232], ["N", 0.5, 0.8333, 0.3232], ["N", 0.5, 0.3333, 0.3232], ["N", 0.6667, 0.6667, 0.3232], ["N", 0.8333, 1.0, 0.3232], ["N", 0.6667, 0.1667, 0.3232], ["N", 0.8333, 0.5, 0.3232], ["N", 0.0, 0.8333, 0.3232], ["N", 1.0, 0.3333, 0.3232], ["H", 0.3333, 1.0, 0.3039], ["H", 0.1667, 0.1667, 0.3039], ["H", 0.3333, 0.5, 0.3039], ["H", 0.5, 0.8333, 0.3039], ["H", 0.6667, 0.6667, 0.3039], ["H", 0.6667, 0.1667, 0.3039], ["H", 0.8333, 0.5, 0.3039], ["H", 0.0, 0.8333, 0.3039], ["H", 1.0, 0.3333, 0.3039], ["Ga", 0.9932, 0.494, 0.9991], ["Ga", 0.1707, 0.8365, 0.0001], ["Ga", 0.0022, 0.0006, 0.9982], ["Ga", 0.164, 0.3301, 0.9995], ["Ga", 0.3333, 0.6671, 0.0048], ["Ga", 0.3339, 0.1621, 0.9997], ["Ga", 0.5057, 0.5062, 0.999], ["Ga", 0.6687, 0.8345, 0.0023], ["Ga", 0.5012, 0.0033, 0.0017], ["Ga", 0.6662, 0.3332, 0.0005], ["Ga", 0.8301, 0.6688, 0.9992], ["Ga", 0.8332, 0.1685, 0.0008], ["N", 0.1626, 0.6627, 0.011], ["N", 0.3337, 0.9993, 0.0141], ["N", 0.1685, 0.1656, 0.0114], ["N", 0.3336, 0.4988, 0.011], ["N", 0.4997, 0.8342, 0.0127], ["N", 0.4986, 0.3349, 0.0107], ["N", 0.667, 0.6675, 0.014], ["N", 0.8376, 0.0034, 0.0117], ["N", 0.6665, 0.1674, 0.0135], ["N", 0.8328, 0.5038, 0.012], ["N", 0.0012, 0.8333, 0.011], ["N", 0.0017, 0.3344, 0.0126], ["Ga", 0.1642, 0.6659, 0.0494], ["Ga", 0.3333, 0.0003, 0.05], ["Ga", 0.1668, 0.1658, 0.0487], ["Ga", 0.3335, 0.498, 0.0493], ["Ga", 0.5011, 0.8348, 0.0501], ["Ga", 0.4998, 0.3333, 0.0486], ["Ga", 0.6671, 0.6662, 0.0499], ["Ga", 0.8352, 0.0014, 0.0491], ["Ga", 0.6669, 0.1671, 0.0498], ["Ga", 0.8332, 0.5011, 0.0489], ["Ga", 0.9996, 0.8333, 0.0485], ["Ga", 0.0002, 0.3336, 0.0493], ["N", 0.0, 0.5, 0.0614], ["N", 0.1667, 0.8333, 0.0614], ["N", 0.0, 0.0, 0.0614], ["N", 0.1667, 0.3333, 0.0614], ["N", 0.3333, 0.6667, 0.0614], ["N", 0.3333, 0.1667, 0.0614], ["N", 0.5, 0.5, 0.0614], ["N", 0.6667, 0.8333, 0.0614], ["N", 0.5, 0.0, 0.0614], ["N", 0.6667, 0.3333, 0.0614], ["N", 0.8333, 0.6667, 0.0614], ["N", 0.8333, 0.1667, 0.0614], ["Ga", 0.0, 0.5, 0.0986], ["Ga", 0.1667, 0.8333, 0.0986], ["Ga", 0.0, 0.0, 0.0986], ["Ga", 0.1667, 0.3333, 0.0986], ["Ga", 0.3333, 0.6667, 0.0986], ["Ga", 0.3333, 0.1667, 0.0986], ["Ga", 0.5, 0.5, 0.0986], ["Ga", 0.6667, 0.8333, 0.0986], ["Ga", 0.5, 0.0, 0.0986], ["Ga", 0.6667, 0.3333, 0.0986], ["Ga", 0.8333, 0.6667, 0.0986], ["Ga", 0.8333, 0.1667, 0.0986], ["N", 0.1667, 0.6667, 0.1107], ["N", 0.3333, 1.0, 0.1107], ["N", 0.1667, 0.1667, 0.1107], ["N", 0.3333, 0.5, 0.1107], ["N", 0.5, 0.8333, 0.1107], ["N", 0.5, 0.3333, 0.1107], ["N", 0.6667, 0.6667, 0.1107], ["N", 0.8333, 1.0, 0.1107], ["N", 0.6667, 0.1667, 0.1107], ["N", 0.8333, 0.5, 0.1107], ["N", 0.0, 0.8333, 0.1107], ["N", 1.0, 0.3333, 0.1107], ["Ga", 0.1667, 0.6667, 0.1479], ["Ga", 0.3333, 1.0, 0.1479], ["Ga", 0.1667, 0.1667, 0.1479], ["Ga", 0.3333, 0.5, 0.1479], ["Ga", 0.5, 0.8333, 0.1479], ["Ga", 0.5, 0.3333, 0.1479], ["Ga", 0.6667, 0.6667, 0.1479], ["Ga", 0.8333, 1.0, 0.1479], ["Ga", 0.6667, 0.1667, 0.1479], ["Ga", 0.8333, 0.5, 0.1479], ["Ga", 0.0, 0.8333, 0.1479], ["Ga", 1.0, 0.3333, 0.1479], ["N", 0.0, 0.5, 0.16], ["N", 0.1667, 0.8333, 0.16], ["N", 0.0, 0.0, 0.16], ["N", 0.1667, 0.3333, 0.16], ["N", 0.3333, 0.6667, 0.16], ["N", 0.3333, 0.1667, 0.16], ["N", 0.5, 0.5, 0.16], ["N", 0.6667, 0.8333, 0.16], ["N", 0.5, 0.0, 0.16], ["N", 0.6667, 0.3333, 0.16], ["N", 0.8333, 0.6667, 0.16], ["N", 0.8333, 0.1667, 0.16], ["Ga", 0.0, 0.5, 0.1972], ["Ga", 0.1667, 0.8333, 0.1972], ["Ga", 0.0, 0.0, 0.1972], ["Ga", 0.1667, 0.3333, 0.1972], ["Ga", 0.3333, 0.6667, 0.1972], ["Ga", 0.3333, 0.1667, 0.1972], ["Ga", 0.5, 0.5, 0.1972], ["Ga", 0.6667, 0.8333, 0.1972], ["Ga", 0.5, 0.0, 0.1972], ["Ga", 0.6667, 0.3333, 0.1972], ["Ga", 0.8333, 0.6667, 0.1972], ["Ga", 0.8333, 0.1667, 0.1972], ["N", 0.1667, 0.6667, 0.2093], ["N", 0.3333, 1.0, 0.2093], ["N", 0.1667, 0.1667, 0.2093], ["N", 0.3333, 0.5, 0.2093], ["N", 0.5, 0.8333, 0.2093], ["N", 0.5, 0.3333, 0.2093], ["N", 0.6667, 0.6667, 0.2093], ["N", 0.8333, 1.0, 0.2093], ["N", 0.6667, 0.1667, 0.2093], ["N", 0.8333, 0.5, 0.2093], ["N", 0.0, 0.8333, 0.2093], ["N", 1.0, 0.3333, 0.2093], ["H", 0.3333, 1.0, 0.2287], ["H", 0.1667, 0.1667, 0.2287], ["H", 0.3333, 0.5, 0.2287], ["H", 0.5, 0.8333, 0.2287], ["H", 0.6667, 0.6667, 0.2287], ["H", 0.6667, 0.1667, 0.2287], ["H", 0.8333, 0.5, 0.2287], ["H", 0.0, 0.8333, 0.2287], ["H", 1.0, 0.3333, 0.2287], ["O", 0.8334, 0.5921, 0.8622], ["P", 0.1733, 0.3131, 0.9372], ["O", 0.005, 0.0469, 0.7812], ["O", 0.3047, 0.6658, 0.5642], ["O", 0.4873, 0.9656, 0.5666], ["O", 0.5826, 0.4106, 0.7766], ["O", 0.1288, 0.4634, 0.6803], ["O", 0.6666, 0.7186, 0.9278], ["O", 0.5423, 0.7692, 0.8893], ["O", 0.4823, 0.5514, 0.7536], ["O", 0.3484, 0.5554, 0.6129], ["O", 0.356, 0.9877, 0.9277], ["Ta", 0.8747, 0.2158, 0.9033], ["P", 0.816, 0.323, 0.9559], ["O", 0.2226, 0.8545, 0.9664], ["O", 0.5664, 0.6437, 0.7095], ["O", 0.0045, 0.9892, 0.9636], ["O", 0.7934, 0.5357, 0.9098], ["P", 0.1737, 0.16, 0.5763], ["P", 0.4396, 0.7964, 0.6668], ["O", 0.3553, 0.3959, 0.7908], ["P", 0.2153, 0.033, 0.6193], ["O", 0.2864, 0.5042, 0.8253], ["Ta", 0.732, 0.8565, 0.8984], ["O", 0.3294, 0.7943, 0.8905], ["O", 0.7824, 0.9275, 0.6839], ["P", 0.9337, 0.3142, 0.8558], ["P", 0.2385, 0.458, 0.8537], ["P", 0.8216, 0.1918, 0.5948], ["O", 0.9368, 0.2043, 0.6098], ["O", 0.9586, 0.0589, 0.8286], ["O", 0.0413, 0.2965, 0.9231], ["P", 0.1202, 0.9284, 0.6583], ["O", 0.5757, 0.6226, 0.7955], ["O", 0.6749, 0.0464, 0.5994], ["O", 0.0877, 0.4463, 0.8546], ["O", 0.2021, 0.5041, 0.7803], ["O", 0.1617, 0.1647, 0.9312], ["O", 0.2479, 0.0796, 0.6488], ["P", 0.0851, 0.1149, 0.8041], ["O", 0.6628, 0.8184, 0.9681], ["O", 0.7741, 0.6203, 0.8179], ["O", 0.7972, 0.6867, 0.9651], ["O", 0.7273, 0.0312, 0.904], ["P", 0.8606, 0.9162, 0.8386], ["O", 0.2429, 0.3378, 0.8633], ["O", 0.9119, 0.9938, 0.9205], ["O", 0.0162, 0.9622, 0.6729], ["O", 0.4673, 0.8379, 0.8486], ["O", 0.6179, 0.2725, 0.5657], ["P", 0.4843, 0.5152, 0.7239], ["P", 0.2502, 0.5393, 0.6962], ["O", 0.3382, 0.119, 0.9658], ["P", 0.904, 0.6727, 0.8367], ["O", 0.5549, 0.517, 0.567], ["O", 0.6394, 0.856, 0.5681], ["P", 0.8719, 0.8491, 0.687], ["P", 0.3433, 0.6822, 0.6158], ["O", 0.5495, 0.7459, 0.662], ["O", 0.1631, 0.7914, 0.5664], ["O", 0.0408, 0.0283, 0.567], ["O", 0.2407, 0.9951, 0.8771], ["P", 0.5696, 0.9209, 0.5835], ["O", 0.0685, 0.9, 0.6287], ["P", 0.6879, 0.6031, 0.5841], ["O", 0.6677, 0.6658, 0.6067], ["P", 0.2308, 0.4242, 0.7985], ["O", 0.042, 0.5298, 0.568], ["P", 0.6533, 0.6591, 0.8212], ["P", 0.1754, 0.6659, 0.575], ["O", 0.1327, 0.3025, 0.9658], ["P", 0.6659, 0.6916, 0.9558], ["O", 0.3052, 0.9979, 0.6051], ["O", 0.8641, 0.3464, 0.8797], ["O", 0.8369, 0.1975, 0.5658], ["O", 0.8028, 0.3041, 0.9275], ["O", 0.7422, 0.8275, 0.8189], ["O", 0.1793, 0.1425, 0.6061], ["O", 0.7756, 0.3019, 0.6022], ["O", 0.7931, 0.9239, 0.8633], ["O", 0.0334, 0.7126, 0.8918], ["O", 0.5359, 0.2786, 0.611], ["O", 0.2054, 0.6792, 0.6045], ["P", 0.7135, 0.8452, 0.6573], ["O", 0.7421, 0.4939, 0.59], ["O", 0.1118, 0.2761, 0.8061], ["O", 0.747, 0.9273, 0.6345], ["O", 0.5765, 0.6111, 0.8449], ["O", 0.4716, 0.8223, 0.6048], ["O", 0.2959, 0.4919, 0.7186], ["O", 0.9391, 0.8318, 0.8427], ["O", 0.8576, 0.2757, 0.8322], ["O", 0.0214, 0.6629, 0.8276], ["O", 0.5356, 0.5552, 0.9651], ["P", 0.8713, 0.6439, 0.8912], ["O", 0.0903, 0.9154, 0.9256], ["O", 0.151, 0.8292, 0.6703], ["O", 0.3333, 0.7285, 0.6438], ["O", 0.8402, 0.7674, 0.8915], ["O", 0.9519, 0.4566, 0.9647], ["O", 0.203, 0.1082, 0.815], ["O", 0.7827, 0.7493, 0.6631], ["O", 0.4936, 0.9426, 0.6716], ["O", 0.8901, 0.794, 0.7104], ["O", 0.4847, 0.0015, 0.9671], ["P", 0.6516, 0.329, 0.5934], ["O", 0.1694, 0.2922, 0.5688], ["Ta", 0.2135, 0.8765, 0.8999], ["P", 0.5035, 0.4815, 0.778], ["P", 0.3503, 0.9924, 0.9561], ["O", 0.325, 0.5945, 0.8697], ["O", 0.9537, 0.2007, 0.8717], ["O", 0.3061, 0.1673, 0.5656], ["O", 0.6884, 0.3292, 0.9662], ["P", 0.0384, 0.0092, 0.9351], ["O", 0.8103, 0.7057, 0.5661], ["P", 0.4182, 0.7593, 0.872], ["O", 0.8183, 0.193, 0.9668], ["O", 0.4525, 0.3727, 0.7196], ["O", 0.3521, 0.6961, 0.69], ["O", 0.3058, 0.4323, 0.93]]}, "definitions": "The barrier for holes is the channel's valence edge less the insulator's, and that for electrons is the insulator's conduction edge less the channel's. By our own rule, the glass's valence edge passes over one filled level for every 20 anions, which in oxides usually puts it 0.2 to 0.7 eV under the highest, and with nitrogen can put it further. Its conduction edge passes over up to as many empty levels that are spread over fewer than ten atoms.", "notes_on_the_results": {"why_null": "Most of this design's stacks have no gap, so charge can cross their interfaces and pin the line-up. The mean barriers are left null, as are those of each stack with no gap."}, "run_times": ["r²SCAN and HSE06 on the channel's crystal (4 atoms): 11 s on 16 vCPUs (Intel Xeon).", "melt, quench and vibrations of the glass with PET-MAD, 6 runs (105 atoms): 2,203 to 3,036 s each on 4 vCPUs (AMD EPYC).", "r²SCAN relaxation of the glass in the DFT code, 6 runs (105 atoms): 554 to 1,867 s each on 16 vCPUs (AMD EPYC, Intel Xeon).", "levels of the glass in the DFT code, once with HSE06 and twice with dielectric-dependent PBE0, 6 runs (105 atoms): 266 to 428 s each on 16 vCPUs (AMD EPYC).", "melt and quench of the insulator on the channel with PET-MAD, 10 runs (289 atoms): 848 to 1,522 s each on 16 vCPUs (AMD EPYC, Intel Xeon).", "r²SCAN relaxation of the stack in the DFT code, 10 runs (379 atoms): 625 to 2,402 s each on 16 vCPUs (AMD EPYC, Intel Xeon)."]}